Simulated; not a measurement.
{"formula": "RbAl(SeO4)2", "space_group": "P-3m1", "property": "large polarons", "method": {"name": "r²SCAN, by Fröhlich's model and Feynman's solution of it, from the band masses, the Born charges and the vibrations at Γ", "program": "dft", "known_error": "In our tests on six simple semiconductors and halides, the electrons' coupling lay within 20% of the value that follows from measurements in five (listed by Devreese, arXiv:cond-mat/0004497) and was half of it in CuCl (whose measured phonon we took from memory), and holes, edges of d or f bands and compounds of Pb, Bi or Po weren't tested."}, "notes": ["Spin–orbit coupling is left out. Where an edge is made of the levels of Se, other than s levels, it can change that carrier's mass severalfold, and the other values change with the mass.", "Masses are in electron masses, at the polar phonons' energy from each band edge, and α is the Fröhlich coupling. The model leaves out short-range forces, which can trap a carrier whatever its α.", "The remaining notes are on the crystal's structure and ground state.", "The gap in r²SCAN is typically 20 to 30% too narrow, by our tests."], "caution": "Some of these results are doubtful; see the notes after them.", "structure": {"cell": {"a": 5.254, "c": 7.998}, "sites": [["Rb", "1a", 0, 0, 0], ["Al", "1b", 0, 0, 0.5], ["Se", "2d", "1/3", "2/3", 0.2901], ["O", "2d", "1/3", "2/3", 0.0888], ["O", "6i", 0.1629, 0.8371, 0.3555]], "relaxed_in": "r²SCAN", "starting_structure": "a calculated one from the Materials Cloud three-dimensional crystals database, as copied in the data set Massive Atomic Diversity"}, "values": {"electron_frohlich_coupling": null, "electron_polaron_binding_meV": null, "electron_polaron_mass_m_e": null, "hole_frohlich_coupling": null, "hole_polaron_binding_meV": null, "hole_polaron_mass_m_e": null, "mean_longitudinal_polar_phonon_meV": null}, "ground_state": {"method": "r²SCAN", "program": "dft", "energy_above_hull_meV_per_atom": 62, "magnetic_order": "none"}, "notes_on_the_results": {"notes": ["A vibration at Γ is imaginary, at 150i cm⁻¹, so the crystal would distort. That vibration's kinetic energy is 100% O.", "ε∞ is 2.49. What follows is for the undistorted crystal, and leaves out any vibration that stays imaginary with the long wave's own field. By the others, 1/ε∞ − 1/ε₀, as a mean over directions, is 0.245. The longitudinal polar modes that screen most lie between 12 and 128 meV. One mean stands for them only roughly. Of all this, only ε∞ counts as a value.", "Electrons, at Γ: the conductivity mass is 0.51, and α uses ⟨√m⟩² = 0.53. Summed over the polar modes, α is 3.08, and with a mean phonon of 52 meV the length √(ħ/2mω) is 11.7 Å. The polaron is bound by 169 meV, and its mass is 1.0. None of these numbers for the electrons counts as a value, since the crystal would distort.", "Holes, at A: the conductivity mass is 3.6, and α uses ⟨√m⟩² = 3.6, over 3 bands. Summed over the polar modes, α is 7.99, and with a mean phonon of 53 meV the length √(ħ/2mω) is 4.5 Å. The polaron is bound by 510 meV, and its mass is 270. With the band's anisotropy, the coupling is taken to add to the polaron's mass as α = 9.30 would in a round band. The bands' mixing, which is left out, would make the polaron heavier. By direction and band, the masses run from about 1.2 to 23 or more, so one mass stands for them only roughly. The polaron's binding and mass are unsure, since so strongly coupled a carrier may well trap itself and hop, which a large polaron's model doesn't describe. At 0.79 Å⁻¹ from this edge the band is still within 0.01 eV of it, where even the heaviest fitted mass would put it 0.11 eV away. So the band is flatter along that way than the model takes it to be, or has another valley there, and these carriers' values are rough. None of these numbers for the holes counts as a value, since the crystal would distort.", "The remaining notes are on the crystal's structure and ground state.", "The crystal lies 62 meV per atom above another structure of this formula, one from Alexandria in space group P-3."]}, "run_times": {"this_property": ["r²SCAN DFPT Γ-point phonons, permittivity and Born charges with their ground state (12 atoms, 75 k-points, further k-points of its own for the field's response): 20 s on 16 vCPUs (AMD EPYC).", "r²SCAN single point with band energies, 4 runs (12 atoms, 75 k-points): from 7 s (bands at 16 k-points) to 12 s (bands at 56 k-points) on 4 vCPUs (AMD EPYC), summing to 40 s.", "Together these used 8.0 vCPU-minutes."]}}